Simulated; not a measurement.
{"formula": "Y2NiIr2", "space_group": "Immm", "property": "relaxed structure and formation energy", "method": {"name": "r²SCAN", "program": "dft", "known_error": "On alloys and other crystals with few anions or none in our tests, it missed measured formation enthalpies by 0.05 eV per atom and volumes by 1.5% on average. Its competing phases and elements may have used any of our builds. Put on one zero, their energies agreed within 0.13 meV per atom in nine of ten, but about one magnetic run in fifty ended in another state."}, "notes": ["A learned potential took the relaxation's first steps, and DFT finished it. No distortion of lower symmetry was looked for, except any that an order of spins or orbitals brings, so the crystal may be unstable against one.", "The values with spin–orbit coupling rest on a further run, with no atom moved. All the others leave it out.", "The hull is built from a list of measured and predicted phases of these elements, in the same method. Most of those were relaxed by a learned potential and then loosely by DFT, which in a few left the potential's cell as it was.", "In our tests the cohesive energies of 22 transition metals missed by 0.4 eV per atom on average, and a compound carries its elements' errors in proportion.", "The states at the Fermi level are averaged over about 0.1 eV.", "The formation energy is relative to hcp Y (ferromagnetic in r²SCAN, unlike the real metal; the moments lower that metal by about 40 meV per Y atom), ferromagnetic fcc Ni and fcc Ir.", "Our list of phases has no other structure of this formula, so none was compared."], "values": {"formation_energy_eV_per_atom": -0.715, "energy_above_hull_meV_per_atom": 37, "cohesive_energy_eV_per_atom": 6.14, "band_gap_eV": 0.0, "states_at_fermi_level_per_eV_per_atom": 0.55, "unenhanced_sommerfeld_coefficient_mJ_per_K2_per_mol_of_atoms": 1.3, "density_g_per_cm3": 10.79, "volume_Å3_per_atom": 19.12, "magnetic_order": "none", "formation_energy_with_spin_orbit_eV_per_atom": -0.713, "band_gap_with_spin_orbit_eV": 0.0, "states_at_fermi_level_with_spin_orbit_per_eV_per_atom": 0.52, "dimensions_of_bonding": 3, "is_polar": false, "nearest_neighbours_Å": {"Ni–Ir": 2.53, "Y–Ir": 2.85}, "neighbours": {"Y": "6 Ir (2 at 2.85 and 4 at 3.00 Å), 4 Ni (2 at 3.20 and 2 at 3.26 Å) and 5 Y (1 at 3.32 and 4 at 3.55 Å)", "Ni": "4 Ir at 2.53 Å and 8 Y (4 at 3.20 and 4 at 3.26 Å) [icosahedron]", "Ir": "2 Ni at 2.53 Å, 2 Ir at 2.68 and 2.80 Å and 6 Y (2 at 2.85 and 4 at 3.00 Å)"}, "lowest_mixture_of_other_formulas": [{"formula": "YNiIr", "space_group": "Imma", "share_of_atoms": 0.48, "formation_energy_eV_per_atom": -0.673, "structure_is_from": "Alexandria"}, {"formula": "Y4Ir3", "space_group": "R-3m", "share_of_atoms": 0.28, "formation_energy_eV_per_atom": -0.859, "structure_is_from": "Alexandria"}, {"formula": "Y2NiIr3", "space_group": "R-3m", "share_of_atoms": 0.24, "formation_energy_eV_per_atom": -0.785, "structure_is_from": "Alexandria"}], "energy_above_that_mixture_meV_per_atom": 37}, "structure": {"cell": {"a": 4.206, "b": 5.481, "c": 8.292}, "sites": [["Y", "4i", 0, 0, 0.2998], ["Ni", "2b", 0, 0.5, 0.5], ["Ir", "4g", 0, 0.2554, 0]], "relaxed_in": "r²SCAN", "before_relaxation": {"source": "a calculated one from the Alexandria database", "space_group": "Immm", "cell": {"a": 4.253, "b": 5.504, "c": 8.352}, "sites": [["Y", "4i", 0, 0, 0.2992], ["Ni", "2b", 0, 0.5, 0.5], ["Ir", "4g", 0, 0.2583, 0]]}}, "notes_on_the_results": {"notes": ["No lower state came from starting with parallel or opposed spins. The first, coarse run had moments, which died in the relaxation."]}, "run_times": {"relaxation_and_ground_state": ["The learned potential PET-OMat, first guess at the structure, which DFT may not use (5 atoms): 9 s on 4 vCPUs (Intel Xeon).", "r²SCAN single point, 8 runs: from 8 s (5 atoms, 432 k-points, light settings) to 29 s (10 atoms, 216 k-points, spin-polarised, light settings) on 4 vCPUs (AMD EPYC), summing to 2.0 min.", "r²SCAN single point, 3 runs (10 atoms, spin-polarised, light settings): from 14 s (216 k-points) to 15 s (288 k-points) on 16 vCPUs (AMD EPYC), summing to 44 s.", "r²SCAN relaxation, 2 runs (5 atoms, 576 k-points, spin-polarised, 7 steps): 20 to 21 s each on 16 vCPUs (AMD EPYC).", "r²SCAN single point with band energies (5 atoms, 576 k-points, bands at 331 k-points): 22 s on 4 vCPUs (AMD EPYC).", "r²SCAN single point with density of states (5 atoms, 288 k-points, 2,304-point k-mesh for the density of states): 15 s on 4 vCPUs (AMD EPYC).", "r²SCAN+SOC single point with density of states (5 atoms, 288 k-points, 2,304-point k-mesh for the density of states): 23 s on 16 vCPUs (AMD EPYC).", "Together these used 40 vCPU-minutes."]}}